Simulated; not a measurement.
{"formula": "Ge2ON2", "space_group": "Cmc2_1", "property": "point defect", "of": {"defect": "Ge on N's site"}, "method": {"name": "DD-RSH-CAM supercell at one k-point, with the atoms held where r²SCAN left them after a search in PBEsol, and corrected for its size", "program": "VASP 6.6.1, with our DFT code for the band gap and the permittivities, and pydefect 0.10.1 for the correction", "known_error": "This sort of defect wasn't checked systematically, but donors' levels deeper than 0.1 eV were 0.4 eV from measured ones on average, and anion vacancies' 0.2 eV."}, "notes": ["Charges from +3 to −1 were calculated, in a supercell of 60 atoms whose images lie 9.8 Å apart. There, at one mean-value k-point, away from Γ, VASP relaxed 15 defect structures with PBEsol, and then, with r²SCAN, the best at each charge that the defect held. A relaxation stops, often at its first step in the second functional, once it is predicted to gain under 4 meV more in the first or 8 meV in the second, and that gain is counted. One that runs out of steps may have up to 50 meV left. The size correction (after Kumagai and Oba) uses a static permittivity of 6.6 to 7.6 by axis.", "In our tests on nine oxides of Zn, Cd or main-group metals, DD-RSH-CAM's gap was always wider than the measured one, by 0.7 eV on average. So this gap may be too wide, and levels may lie nearer one edge or both than is given.", "The remaining notes are on the crystal's structure and ground state.", "The gap in r²SCAN is typically 20 to 30% too narrow, by our tests."], "caution": "Some of these results are doubtful; see the notes after them.", "structure": {"cell": {"a": 9.33, "b": 5.775, "c": 5.124}, "sites": [["Ge", "8b", 0.1751, 0.1542, 0], ["O", "4a", 0, 0.2404, 0.0817], ["N", "8b", 0.2083, 0.1283, 0.6508]], "relaxed_in": "r²SCAN", "starting_structure": "a measured one from the Crystallography Open Database"}, "values": {"host_band_gap_eV": 5.72, "stable_charges": null, "transition_levels": [{"charges": "+3/0", "above_valence_band_eV": null, "below_conduction_band_eV": null}, {"charges": "0/-1", "above_valence_band_eV": null, "below_conduction_band_eV": null}]}, "ground_state": {"method": "r²SCAN", "program": "our DFT code", "energy_above_hull_meV_per_atom": 4, "magnetic_order": "none"}, "notes_on_the_results": {"notes": ["VASP then ran DD-RSH-CAM on five of the defect's structures and on the perfect cell, with the atoms held. Those are the states that were stable in r²SCAN or might become so, and the hybrid hasn't tested any other charge. The valence-band top is the perfect cell's highest level, moved by r²SCAN's step from its k-point to the true top, and the gap of 5.7 eV is DD-RSH-CAM's by our DFT code. DD-RSH-CAM's share of exact exchange falls from 100% at short range to 26% at long range, which is the inverse of the crystal's electronic permittivity, and is half way between at 0.4 Å.", "The study in r²SCAN has these doubts. The closed shell at a charge of +1 came out unstable beside a stable open one, from whose structure it wasn't started. So a lower form or spin of it may have been missed, and its energy and levels aren't settled. That charge may be the lowest in mid-gap, so the energy there isn't settled. A separate search, for the crystal's doping limits, found this defect lower, with a formation energy at the valence-band top of 1.48 eV at a charge of +1. So which charges are stable isn't settled, nor is any level or energy that this undercuts. The hybrid ran only on its structures, so a level beside a charge of +3, +1 and 0 isn't settled here either.", "As the Fermi level rises through the gap, the defect's charge seems to go from +3 to 0, then −1. (+3/0) isn't settled, and came out 2.63 eV above the valence-band top and 3.08 eV below the conduction-band bottom. It takes more than one electron at once (negative U), and there the charge +2 lies 0.46 eV higher and +1 lies 0.24 eV higher. (0/−1) isn't settled, and came out 3.23 eV above the valence-band top and 2.49 eV below the conduction-band bottom.", "Counting from the valence-band top, the study from r²SCAN's energies, in HSE06's gap of 4.4 eV, has (+3/0) at 1.83 eV; (0/−1) at 2.39 eV. That puts (+3/0) 2.60 eV and (0/−1) 2.04 eV below HSE06's conduction-band bottom. Not all of that study's levels are settled.", "At a charge of −1, it has 3 Ge at 2.33 to 2.39 Å, 1 N at 2.79 Å and 1 O at 2.83 Å, where N had 3 Ge at 1.83 Å, and lies 1.3 Å off the site. At a charge of 0, with one unpaired electron and 49% of the atoms' spin on one Ge, it has 3 Ge at 2.32 to 2.38 Å, 1 N at 2.64 Å and 1 O at 2.82 Å, where N had 3 Ge at 1.83 Å, and lies 1.1 Å off the site. At a charge of +3, it has 3 O at 2.15 to 2.31 Å and 1 N at 2.43 Å, where N had 3 Ge at 1.83 Å (of which 3 Ge are now 3.03 to 3.62 Å away), and lies 2.2 Å off the site, and one Ge atom has moved 1.1 Å away from the defect's site.", "At a charge of 0, DD-RSH-CAM leaves a force of 0.7 eV/Å, net of any in the perfect cell, on an atom, so that state might gain up to some tenths of an eV by relaxing.", "At a charge of +3 it has moved so far that it is really an interstitial beside a vacancy. Only the nearest neighbours are listed, so longer bonds may be left out.", "The remaining notes are on the crystal's structure and ground state.", "Only estimates put some other structures of this formula higher, so one may still be lower. They rest partly on a stored DFT result in VASP's r²SCAN, shifted by a fit to the scale of our DFT code's r²SCAN, and partly on structures that a learned potential relaxed, and DFT didn't."]}, "run_times": {"this_property": ["Our DFT code, r²SCAN DFPT permittivity and Born charges with their ground state (10 atoms, 72 k-points, further k-points of its own for the field's response): 17 s on 16 vCPUs (Intel Xeon).", "Our DFT code, RPA@r²SCAN dielectric matrix at one q-point with its ground state (10 atoms, 4 k-points, 1,239 empty bands, 150 eV screening cutoff): 22 s on 16 vCPUs (AMD EPYC).", "Our DFT code, DD-RSH-CAM single point (10 atoms, 48 k-points): 25 s on 16 vCPUs (AMD EPYC).", "Our DFT code, DD-RSH-CAM's screened stand-in single point with band energies (10 atoms, 48 k-points, bands at 2 k-points): 54 s on 16 vCPUs (AMD EPYC).", "Our DFT code, r²SCAN single point (10 atoms, 72 k-points): 11 s on 4 vCPUs (AMD EPYC).", "Our DFT code, HSE06 single point with band energies (10 atoms, 48 k-points, bands at 2 k-points): 41 s on 16 vCPUs (AMD EPYC).", "Our DFT code, r²SCAN single point with band energies (10 atoms, 180 k-points, bands at 4 k-points): 15 s on 4 vCPUs (AMD EPYC).", "Our DFT code, r²SCAN DFPT Γ-point phonons, permittivity and Born charges with their ground state (10 atoms, 72 k-points, further k-points of its own for the field's response): 11 s on 16 vCPUs (AMD EPYC).", "pydefect, finite-size charge corrections, 20 runs: 2 to 4 s each on 4 vCPUs, summing to 47 s.", "Its runs, timed or not, include those on the perfect crystal, and the semilocal search for the defect's structures."]}}